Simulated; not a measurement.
{"formula": "Au5GeBi", "space_group": "P4/mmm", "property": "optical response and colour of a metal", "method": {"name": "r²SCAN", "program": "dft", "known_error": "In our tests on 21 metals, its reflectance near 633 nm missed the measured one by 4 percentage points in the median, but by 19 to 28 in copper, TiN and AuAl₂, and in an earlier test by 38 in VN."}, "notes": ["The spectrum is that of independent particles, without local fields or spin–orbit coupling. The free electrons' damping isn't calculated, but taken as 0.1 eV. The transitions between bands are smeared by 0.1 eV, and their lifetimes, which would smooth peaks and dips, are left out.", "A reflectance is a flat surface's at normal incidence, and the colour is that of its mirror reflection in daylight. They and ε are means over polarisations. The film is free-standing and has that mean ε, and the sunlight is AM1.5G. The sphere is far smaller than the wavelength, and a value for a range is a mean over photon energy.", "r²SCAN puts the filled d bands of Au too high, so any transitions from them begin too low, in a true metal by some tenths of an eV.", "The lowest plasmon is taken as the first energy at which ε₁ rises through zero with an ε₂ under 2, or under 5 if that zero is sharp. The strongest peak of energy loss can lie far higher. Over 8 eV ε₁ often grazes zero, so the plasmon can be many eV wide, and another zero could have counted. Its energy hasn't been tested against measurement."], "values": {"unscreened_plasma_energy_of_free_electrons_eV": 5.49, "least_unscreened_plasma_energy_over_polarisations_eV": 4.86, "polarisation_of_plasmon_and_onset": "across c", "lowest_plasmon_eV": 10.83, "interband_onset_eV": null, "reflectance_percent": {"450 nm": 62, "550 nm": 65, "633 nm": 65, "650 nm": 66}, "permittivity_at_633_nm": {"ε1": -10, "ε2": 24}, "interband_ε2": {"0.5 eV": 73, "0.75 eV": 49, "1 eV": 42, "1.25 eV": 42, "1.5 eV": 33, "2 eV": 23, "3 eV": 13, "5 eV": 6.0}, "plasmonic_quality_−ε1/ε2_at_633_nm": 0.42, "colour_CIELAB": {"L*": 84, "a*": -1, "b*": 2, "C*": 2}, "sunlight_absorbed_by_an_opaque_piece_percent": 31, "daylight_through_a_10_nm_film_percent": 18, "width_of_hyperbolic_range_eV": 0.0, "absorption_of_a_small_sphere_in_water_um2_per_um3": {"400 to 700 nm": 14, "700 to 1350 nm": 3.7}, "mean_interband_ε2_from_800_to_2500_nm": 45}, "structure": {"cell": {"a": 4.094, "c": 8.586}, "sites": [["Au", "1a", 0, 0, 0], ["Au", "4i", 0, 0.5, 0.2451], ["Ge", "1c", 0.5, 0.5, 0], ["Bi", "1b", 0, 0, 0.5]], "relaxed_in": "r²SCAN", "starting_structure": "a calculated one from the Alexandria database"}, "ground_state": {"method": "r²SCAN", "program": "dft", "energy_above_hull_meV_per_atom": 147, "magnetic_order": "none"}, "notes_on_the_results": {"notes": ["The free electrons' plasma energy is 5.49 eV (5.8 across c and 4.9 along c). The plasmon is given for light polarised across c, where the crystal conducts best. With the transitions between bands, the lowest plasmon lies at 10.83 eV, where that polarisation's ε₁ rises through zero and ε₂, with the free electrons' part, is 1.8.", "For light polarised across c, the ε₂ of the transitions between bands is already over 1 at 0.3 eV, the lowest energy that is looked at, so no onset is given. A clear window, in which it stays under 1 just above the plasmon, is looked for only where the plasmon lies under 5 eV.", "The absorption of a small sphere of it in water has no strong, clear peak between 0.5 and 5 eV, but rises to 88 μm² per μm³ by 5 eV. The sphere's plasmon needs ε₁ near −3.5 and a small ε₂."]}, "run_times": {"this_property": ["r²SCAN single point with independent-particle optics (7 atoms, 432 k-points, 106 bands, k·p interpolation between the k-points): 71 s on 4 vCPUs (AMD EPYC)."]}}